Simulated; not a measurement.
{"material": "amorphous SiO₂/largely crystalline HfO₂ with an oxide layer of 50% Nb and 50% Zr, at 10.9×10¹⁴ cations/cm²", "family": "thinner and thicker dipole layers between amorphous silica and largely crystalline hafnia", "design": {"dopant": "Zr", "codopant": "Nb", "share": 50, "cations": 12}, "added_cations_1e14_per_cm2": {"Nb": 5.44, "Zr": 5.44}, "method": "Learned potentials made this structure. NEP89 quenched the two films, and PET-MAD relaxed them, and then, with every mass set to 25 u, melted the middle of the stack at 5000 K, held it at 3200 K for 4.5 ps, cooled it to 1400 K in 9 ps and then to 100 K, and relaxed it. r²SCAN at 500 eV (PAW, Γ point, dipole correction) then relaxed it for up to 12 steps, towards 0.12 eV/Å. Atoms tagged 0 stayed where the potentials put them, and those tagged 2 moved as one body. The undoped stacks' and crystalline oxides' values were calculated beforehand in the DFT code, with the same PAW files. A threshold shift is the vacuum step of a blank, which is the same stack with a layer of HfO₂, less this stack's. The blank's layer has as many cations as this one. What HSE06 adds to the blank is taken from a blank with eight. No cell was tested for whether bonds still join the silica to the hafnia.", "check_against_measurements": "At this dose the method failed its check. With La, Al and Y, mean shifts from the blank were 0.37 V off, where predicting no shift gives 0.29, though the three came out in the measured order. From the stack with no layer, which wasn't the check's zero, they were 0.20 V off. The measured values were interpolated or scaled from other doses, and the other elements and quantities are unchecked at this one. No measured shift was compared for Nb. No measured shift was compared for Zr.", "limits": "There is no silicon channel, gate metal or fixed charge, and the layer was put at the interface by hand. The potentials have no explicit long-range electrostatics. PET-MAD's energies favour large dipoles more than r²SCAN's do, so it probably exaggerates differences between layers. The slab's free faces can set its gap. The melt's height is fixed by an assumed volume for each oxide, which the added thickness mostly repeats.", "note": "This is one small glass. Its step scatters from glass to glass by 0.6 to 1.2 V, depending on the layer, so only the mean of many is a prediction. A state's shares are as the DFT code divides it among the atoms, and another division would give other shares.", "zero_of_the_shifts": "The blank only adds HfO₂ to HfO₂, which should shift nothing, yet its vacuum step lies 0.41 ± 0.05 V from that of the stack with no layer, for an unknown cause. So the zero of these shifts is unsure by about that much, and those from the blank were mostly more negative than the measured ones. This layer's mean shift is negative from the blank and positive from the stack with no layer, so the calculation doesn't show which way it moves a threshold.", "threshold_shift_of_all_cells_V": {"mean": -0.252, "standard_error": 0.07, "cells": 127, "mean_from_the_stack_with_no_layer": 0.148}, "r2SCAN": {"vacuum_step_hafnia_less_silica_eV": -2.151, "slab_gap_eV": 3.159, "highest_filled_state_shares": {"Si": 0.02, "O": 0.96, "Hf": 0.0, "Zr": 0.02, "Nb": 0.0}, "lowest_empty_state_shares": {"Si": 0.0, "O": 0.3, "Hf": 0.01, "Zr": 0.02, "Nb": 0.66}, "threshold_shift_V": -0.099, "largest_force_left_eV_per_angstrom": 0.073, "dopants": {"Nb": {"effective_coordination_number": 4.71, "oxygen_bond_angstrom": 1.934, "share_of_its_oxygens_on_Si": 0.09, "share_of_its_oxygens_on_Hf": 0.22}, "Zr": {"effective_coordination_number": 5.55, "oxygen_bond_angstrom": 2.103, "share_of_its_oxygens_on_Si": 0.14, "share_of_its_oxygens_on_Hf": 0.32}}, "Si_O_Si_bridges": 45, "oxygens_on_one_Si": 6, "O_O_bonds": 0}, "structure_from_the_learned_potentials": {"cell_angstrom": [10.5, 10.5, 31.0], "elements": "Si O O O O Si Si O O O Si O Si O O Si Si O Si Si O O O O O O O Si O O Si O O O O O O O Si O Si Si O O Si O Si O O O O Si O O O O Si O O O Si O O Si O O Si O O Si Si Si O Hf Hf O O O O O O O O Hf O Hf O O O O O Hf O Hf O Hf O O O O O Hf Hf O O Hf Hf O O O O O Hf Hf O O O O Hf Hf O O O O Hf Hf O O O O Hf Hf O O Hf Hf O Hf Hf O O O Hf O O Zr Zr Nb O O O O O Nb O O Nb O O O O O O Zr O O O O O O O Nb Zr Zr O O O O O O Nb Zr Nb", "tags": "000001011011011100101010101100101100001101100101011011011110000110100100221222121111112221212121122121112212111222111122122112111222222112212211111111111111111111111111111111111111111", "positions_angstrom": [[2.89, 8.423, 5.877], [7.888, 6.806, 6.225], [8.286, 2.009, 7.203], [9.665, 8.575, 5.729], [4.387, 8.602, 5.302], [8.9, 1.905, 12.465], [6.776, 9.222, 8.758], [4.183, 3.513, 9.795], [9.132, 8.627, 13.074], [8.072, 8.752, 7.895], [1.524, 10.348, 12.548], [7.822, 4.891, 10.74], [1.938, 3.24, 6.944], [7.23, 0.006, 9.612], [6.825, 8.323, 17.282], [9.011, 5.793, 10.04], [1.843, 8.073, 8.418], [3.144, 2.26, 6.464], [8.389, 7.508, 12.24], [1.388, 6.0, 6.419], [5.969, 1.998, 10.651], [4.971, 0.527, 5.712], [9.608, 1.21, 13.71], [1.742, 9.541, 5.52], [8.841, 7.31, 10.656], [8.966, 5.626, 8.413], [10.423, 5.276, 10.66], [7.744, 4.756, 12.365], [0.643, 9.047, 7.877], [0.4, 2.81, 6.64], [0.383, 1.336, 10.273], [2.182, 4.626, 6.181], [4.298, 7.471, 11.429], [8.315, 3.352, 12.888], [7.006, 9.18, 5.467], [5.868, 2.868, 6.156], [1.496, 6.551, 7.95], [10.315, 5.756, 6.121], [2.732, 7.863, 11.417], [6.19, 8.086, 9.74], [8.16, 8.385, 6.3], [6.59, 0.56, 11.005], [7.719, 0.844, 12.093], [10.125, 0.452, 6.249], [8.85, 5.644, 6.79], [1.918, 1.886, 10.361], [0.329, 9.528, 6.339], [2.182, 8.207, 9.941], [4.987, 1.571, 8.215], [9.807, 2.204, 11.128], [1.755, 6.745, 12.004], [9.874, 1.693, 7.221], [0.568, 10.496, 11.226], [5.526, 9.928, 11.493], [2.157, 7.042, 5.442], [6.776, 7.766, 12.279], [5.665, 8.308, 11.257], [2.248, 4.366, 11.126], [2.675, 9.232, 12.236], [5.635, 9.435, 7.632], [4.702, 1.822, 6.623], [6.578, 3.609, 8.518], [3.113, 8.473, 7.494], [1.106, 5.285, 11.774], [6.632, 0.953, 19.851], [1.97, 3.516, 8.529], [2.598, 3.314, 9.983], [10.328, 1.296, 8.706], [8.047, 4.34, 6.326], [5.465, 2.698, 9.298], [7.188, 3.207, 7.048], [5.518, 9.542, 6.018], [3.421, 2.069, 23.871], [10.421, 0.598, 25.264], [1.82, 7.548, 20.217], [6.917, 2.068, 23.875], [5.166, 4.556, 25.641], [5.172, 6.997, 25.691], [5.26, 3.477, 22.004], [5.173, 9.805, 25.637], [1.943, 9.327, 16.495], [4.958, 0.25, 14.711], [8.772, 0.651, 21.557], [3.418, 10.136, 21.564], [3.56, 1.035, 20.024], [10.33, 4.452, 21.531], [10.418, 4.596, 23.684], [10.415, 7.32, 23.878], [10.426, 9.847, 23.679], [8.546, 3.57, 22.073], [1.674, 9.802, 25.635], [5.118, 7.425, 20.474], [3.418, 4.597, 23.685], [3.317, 4.883, 21.604], [10.419, 2.071, 23.877], [6.988, 4.847, 21.515], [1.76, 8.653, 22.016], [3.419, 7.317, 23.881], [8.667, 4.556, 25.639], [6.674, 3.7, 19.753], [6.923, 7.315, 23.872], [1.766, 2.185, 20.078], [8.49, 7.573, 20.066], [8.575, 8.641, 21.97], [1.673, 1.744, 25.687], [3.422, 0.598, 25.262], [5.145, 2.195, 20.439], [8.665, 7.0, 25.698], [8.983, 6.73, 18.358], [3.488, 8.735, 20.072], [8.943, 5.928, 21.191], [3.425, 9.842, 23.68], [6.919, 5.85, 25.268], [8.667, 3.186, 24.166], [5.094, 5.975, 21.872], [1.947, 3.064, 18.163], [1.489, 7.661, 18.193], [1.593, 6.858, 15.002], [6.918, 0.6, 25.266], [8.669, 8.436, 24.163], [6.786, 6.372, 20.066], [1.667, 4.552, 25.639], [8.673, 9.809, 25.631], [1.444, 5.872, 21.314], [6.97, 10.215, 18.3], [1.668, 8.433, 24.163], [10.243, 0.519, 16.4], [1.519, 0.651, 21.508], [5.154, 8.705, 22.043], [5.167, 1.749, 25.694], [5.168, 3.188, 24.166], [5.172, 8.434, 24.164], [1.663, 6.994, 25.693], [6.92, 9.846, 23.683], [10.414, 5.848, 25.269], [7.001, 10.233, 21.608], [6.725, 8.894, 19.984], [1.67, 3.186, 24.164], [3.416, 5.848, 25.271], [10.495, 8.574, 20.08], [8.667, 1.748, 25.693], [6.92, 4.593, 23.684], [10.345, 10.008, 21.606], [8.896, 3.19, 17.779], [3.489, 6.144, 19.872], [8.331, 6.926, 16.556], [3.371, 4.598, 18.096], [0.74, 5.069, 15.154], [6.848, 1.643, 17.228], [0.687, 3.272, 15.708], [8.596, 6.032, 12.931], [6.264, 4.912, 13.034], [5.688, 3.09, 15.14], [5.875, 8.87, 15.656], [1.921, 5.342, 16.844], [0.065, 3.265, 20.01], [7.079, 3.463, 17.868], [6.932, 4.962, 16.738], [3.955, 8.431, 15.282], [3.219, 1.465, 16.141], [3.497, 3.595, 20.066], [1.756, 3.4, 22.015], [4.096, 5.369, 14.887], [9.473, 9.905, 14.607], [4.891, 3.275, 17.717], [7.36, 9.718, 14.987], [5.201, 0.772, 21.922], [2.395, 0.987, 13.284], [0.721, 4.761, 13.258], [4.051, 6.518, 17.394], [0.789, 0.752, 18.805], [2.598, 7.355, 16.504], [0.199, 2.27, 17.352], [2.851, 10.326, 14.926], [9.61, 8.451, 16.194], [9.559, 5.573, 15.618], [5.29, 10.21, 17.093], [8.826, 9.729, 18.547], [0.928, 9.68, 13.948], [6.498, 6.989, 15.174], [5.06, 1.58, 16.076], [0.222, 9.475, 17.785], [5.787, 5.086, 14.867]]}, "structure_after_r2SCAN": {"cell_angstrom": [10.5, 10.5, 31.0], "elements": "Si O O O O Si Si O O O Si O Si O O Si Si O Si Si O O O O O O O Si O O Si O O O O O O O Si O Si Si O O Si O Si O O O O Si O O O O Si O O O Si O O Si O O Si O O Si Si Si O Hf Hf O O O O O O O O Hf O Hf O O O O O Hf O Hf O Hf O O O O O Hf Hf O O Hf Hf O O O O O Hf Hf O O O O Hf Hf O O O O Hf Hf O O O O Hf Hf O O Hf Hf O Hf Hf O O O Hf O O Zr Zr Nb O O O O O Nb O O Nb O O O O O O Zr O O O O O O O Nb Zr Zr O O O O O O Nb Zr Nb", "tags": "000001011011011100101010101100101100001101100101011011011110000110100100221222121111112221212121122121112212111222111122122112111222222112212211111111111111111111111111111111111111111", "positions_angstrom": [[2.89, 8.423, 5.877], [7.888, 6.806, 6.225], [8.286, 2.009, 7.203], [9.665, 8.575, 5.729], [4.387, 8.602, 5.302], [8.862, 1.915, 12.445], [6.776, 9.222, 8.758], [4.173, 3.506, 9.796], [9.079, 8.61, 13.049], [8.072, 8.752, 7.895], [1.428, 10.333, 12.519], [7.788, 4.88, 10.708], [1.938, 3.24, 6.944], [7.225, 0.004, 9.616], [6.67, 8.273, 17.17], [8.984, 5.787, 10.029], [1.843, 8.073, 8.418], [3.144, 2.26, 6.464], [8.326, 7.495, 12.221], [1.388, 6.0, 6.419], [5.974, 2.016, 10.648], [4.971, 0.527, 5.712], [9.565, 1.231, 13.699], [1.742, 9.541, 5.52], [8.795, 7.297, 10.651], [8.966, 5.626, 8.413], [10.397, 5.272, 10.64], [7.664, 4.741, 12.324], [0.643, 9.047, 7.877], [0.4, 2.81, 6.64], [0.357, 1.338, 10.263], [2.182, 4.626, 6.181], [4.262, 7.498, 11.446], [8.246, 3.35, 12.864], [7.006, 9.18, 5.467], [5.868, 2.868, 6.156], [1.496, 6.551, 7.95], [10.315, 5.756, 6.121], [2.691, 7.86, 11.42], [6.163, 8.09, 9.731], [8.16, 8.385, 6.3], [6.569, 0.569, 10.992], [7.697, 0.827, 12.09], [10.125, 0.452, 6.249], [8.85, 5.644, 6.79], [1.9, 1.866, 10.359], [0.329, 9.528, 6.339], [2.171, 8.214, 9.942], [4.987, 1.571, 8.215], [9.788, 2.21, 11.125], [1.735, 6.719, 11.988], [9.874, 1.693, 7.221], [0.499, 10.475, 11.188], [5.481, 9.95, 11.462], [2.157, 7.042, 5.442], [6.724, 7.794, 12.266], [5.624, 8.33, 11.234], [2.226, 4.337, 11.124], [2.593, 9.218, 12.257], [5.635, 9.435, 7.632], [4.702, 1.822, 6.623], [6.578, 3.609, 8.518], [3.113, 8.473, 7.494], [1.08, 5.265, 11.745], [6.456, 0.884, 19.76], [1.97, 3.516, 8.529], [2.59, 3.291, 9.98], [10.328, 1.296, 8.706], [8.047, 4.34, 6.326], [5.461, 2.704, 9.29], [7.188, 3.207, 7.048], [5.518, 9.542, 6.018], [3.231, 2.017, 23.747], [10.23, 0.546, 25.14], [1.631, 7.488, 20.116], [6.726, 2.016, 23.751], [4.975, 4.504, 25.517], [4.981, 6.945, 25.568], [5.079, 3.42, 21.891], [4.982, 9.753, 25.513], [1.829, 9.315, 16.448], [4.867, 0.189, 14.562], [8.58, 0.591, 21.459], [3.233, 10.08, 21.448], [3.384, 0.982, 19.918], [10.146, 4.401, 21.39], [10.227, 4.544, 23.56], [10.225, 7.268, 23.754], [10.235, 9.796, 23.556], [8.372, 3.518, 21.946], [1.483, 9.751, 25.511], [4.929, 7.365, 20.351], [3.228, 4.545, 23.561], [3.142, 4.823, 21.48], [10.228, 2.019, 23.754], [6.819, 4.792, 21.386], [1.572, 8.597, 21.905], [3.228, 7.266, 23.757], [8.476, 4.504, 25.515], [6.506, 3.646, 19.643], [6.733, 7.264, 23.748], [1.606, 2.135, 19.983], [8.302, 7.538, 19.935], [8.385, 8.586, 21.844], [1.482, 1.692, 25.563], [3.231, 0.546, 25.138], [4.977, 2.131, 20.334], [8.474, 6.948, 25.575], [8.83, 6.68, 18.253], [3.294, 8.678, 19.966], [8.777, 5.872, 21.045], [3.234, 9.79, 23.556], [6.729, 5.798, 25.144], [8.477, 3.134, 24.042], [4.904, 5.922, 21.749], [1.822, 2.988, 18.057], [1.306, 7.639, 18.106], [1.49, 6.831, 14.924], [6.727, 0.548, 25.142], [8.478, 8.384, 24.039], [6.611, 6.323, 19.967], [1.476, 4.5, 25.516], [8.482, 9.757, 25.508], [1.26, 5.812, 21.209], [6.807, 10.16, 18.195], [1.478, 8.382, 24.039], [10.086, 0.51, 16.363], [1.344, 0.601, 21.414], [4.971, 8.648, 21.923], [4.976, 1.697, 25.57], [4.977, 3.136, 24.042], [4.981, 8.382, 24.041], [1.472, 6.943, 25.569], [6.729, 9.794, 23.559], [10.224, 5.796, 25.145], [6.81, 10.169, 21.49], [6.519, 8.833, 19.857], [1.479, 3.134, 24.04], [3.225, 5.796, 25.147], [10.321, 8.516, 19.983], [8.476, 1.697, 25.569], [6.73, 4.542, 23.56], [10.161, 9.964, 21.483], [8.685, 3.17, 17.667], [3.294, 6.087, 19.762], [8.196, 6.905, 16.45], [3.215, 4.549, 17.992], [0.612, 5.042, 15.094], [6.686, 1.575, 17.166], [0.527, 3.262, 15.678], [8.489, 6.019, 12.92], [6.16, 4.87, 12.95], [5.759, 3.048, 15.116], [5.743, 8.811, 15.523], [1.754, 5.334, 16.795], [-0.083, 3.258, 19.829], [6.876, 3.451, 17.74], [6.802, 4.992, 16.653], [3.816, 8.405, 15.197], [3.181, 1.442, 16.034], [3.346, 3.542, 19.951], [1.569, 3.337, 21.887], [3.977, 5.189, 14.859], [9.36, 9.911, 14.558], [4.758, 3.261, 17.606], [7.25, 9.689, 14.921], [5.01, 0.718, 21.821], [2.284, 0.989, 13.245], [0.643, 4.731, 13.21], [3.903, 6.516, 17.318], [0.591, 0.719, 18.764], [2.447, 7.347, 16.442], [0.011, 2.27, 17.317], [2.735, 10.305, 14.866], [9.496, 8.44, 16.13], [9.433, 5.57, 15.528], [5.146, 10.151, 16.96], [8.646, 9.637, 18.487], [0.823, 9.679, 13.92], [6.354, 6.951, 15.063], [5.016, 1.499, 15.918], [0.061, 9.447, 17.718], [5.684, 5.029, 14.785]]}, "run_times": ["melt and quench of 2 cells with the learned potential PET-MAD, 64 runs (183 atoms): 2,606 to 5,944 s each on 4 vCPUs (AMD EPYC, Intel Xeon).", "r²SCAN relaxation, 127 runs (183 atoms): 111 to 763 s each on 16 vCPUs (AMD EPYC, Intel Xeon).", "HSE06 single point, 4 runs (183 atoms): 611 to 882 s each on 16 vCPUs (AMD EPYC, Intel Xeon)."]}